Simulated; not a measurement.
{"material": "Cr(110) on CoSi₂(110) (fluorite structure)", "family": "metal films on ceramics with which they would react", "design": {"metal": "Cr(110)", "substrate": "CoSi2(110)"}, "interface": "Cr(110) on CoSi₂(110) (fluorite structure)", "metal_structure": "bcc", "model": "A clean film on a clean face, at 0 K. It is strained to a common cell with at least six of its atoms to a layer, and never to a smaller one or a multiple of that, even where the two lattices match, so it usually meets the face at many different sites. The work of adhesion is the work to part them, or twice the metal's surface energy if that is less. The contact angle follows from it by the Young–Dupré equation.", "method": "r²SCAN+rVV10 with PAW at 450 eV, in our DFT code. The learned potential PET-MAD searched for the face's reconstruction and the film's placing, and DFT relaxed the lowest that it found, with the ceramic's lower half held and the film's outer layers rigid. There is no dipole correction. The metal's surface energy is for the film's own strain, by r²SCAN+rVV10 in our DFT code, with its own PAW datasets and a smooth cutoff centred on 480 eV. The crystal was strained in the plane as the film is, and its planes' spacing was relaxed. A slab of eight such planes, with one cell in the plane and so no room to reconstruct, was relaxed, and counted from that crystal. With no strain that method gives 3.13 J/m², against 3.13 at 450 eV in our DFT code. Each material's crystal, the ceramic's surface energy and an insulator's band edges were calculated once beforehand, and aren't among this design's timed runs. The crystals and edges are from our DFT code, and a surface energy whose method isn't given above is from our DFT code.", "check_against_measurements": {"summary": "This method failed its check. On 45 pairs that would react, changes in the work of adhesion were 1.3 J/m² from those of liquid drops, mostly read at second hand, where 0.45 was allowed and predicting none gives 0.94. Under half of the large changes had the right sign. The drops' works were divided by 0.78, for temperature. A real drop lies on the products of its reaction, while this film lies on the unreacted crystal. The angle was not scored, and the height and any barrier are unchecked.", "properties": {}}, "warnings": ["This method makes chromium far too magnetic, with 2.4 to 2.8 μB inside test films and a lattice constant of 2.945 Å in our DFT code, and 2.7 μB and 2.950 Å for the crystal in VASP, against a measured 0.62 μB and 2.884 Å (as quoted by Harris-Lee et al. 2021, arXiv:2103.02532). Held nonmagnetic, in cells of other strains, its surface energy was a quarter higher, and its work to part about 0.1 J/m² higher on three oxides and 1.0 higher on one nitride. So its values needn't be real chromium's.", "The pair was screened for reactions by a potential with no spin, which can miss this metal's."], "caution": "Some of these results are doubtful; see the notes after them.", "work_of_adhesion_J_per_m2": 4.06, "work_to_part_J_per_m2": 4.06, "work_to_part_before_sides_relax_J_per_m2": 4.12, "work_to_part_by_PET_MAD_J_per_m2": 4.47, "given_back_as_sides_relax_J_per_m2": {"film": 0.03, "ceramic": 0.03}, "contact_angle_degrees": 63, "metal_surface_energy_J_per_m2": 2.79, "ceramic_surface_energy_mean_of_both_faces_J_per_m2": 2.19, "first_layer_above_highest_ceramic_atom_angstrom": 2.1, "first_layer_to_nearest_ceramic_atom": {"Cr–Si": {"least_angstrom": 2.47, "mean_angstrom": 2.54, "film_atoms": 6, "film_atoms_near_the_least": 6, "near_means_within_angstrom": 0.35}, "Cr–Co": {"least_angstrom": 2.46, "mean_angstrom": 2.81, "film_atoms": 6, "film_atoms_near_the_least": 4, "near_means_within_angstrom": 0.35}}, "in_the_top_angstrom_of_a_cell_of_the_bare_face": "1 Co and 2 Si", "area_angstrom2": 39.8, "film_principal_strains": [0.0405, 0.0405], "angle_as_laid_between_film_shortest_in_plane_bond_and_face_shortest_repeat_degrees": 19.5, "k_mesh": [5, 4, 1], "crystals": ["CoSi₂ is indexed in Fm-3m, with a = 5.308 Å, as DFT relaxed it. It started from the Crystallography Open Database's entry 1008148, which PET-MAD relaxed first."], "structure_relaxed_by_PET_MAD": {"cell_angstrom": [[0.0, 5.308, 0.0], [-7.506, 0.0, 0.0], [0.0, 0.0, 26.388]], "elements": ["Si", "Si", "Si", "Si", "Co", "Co", "Si", "Si", "Si", "Si", "Co", "Co", "Si", "Si", "Si", "Si", "Co", "Co", "Si", "Si", "Si", "Si", "Co", "Co", "Si", "Si", "Si", "Si", "Co", "Co", "Cr", "Cr", "Cr", "Cr", "Cr", "Cr", "Cr", "Cr", "Cr", "Cr", "Cr", "Cr", "Cr", "Cr", "Cr", "Cr", "Cr", "Cr", "Cr", "Cr", "Cr", "Cr", "Cr", "Cr"], "positions_angstrom": [[-1.87, 3.995, 5.572], [-5.623, 3.995, 5.572], [-1.87, 1.321, 5.571], [-5.623, 1.321, 5.571], [-3.746, 0.004, 5.5], [-7.499, 0.004, 5.5], [-3.749, 1.316, 7.375], [-7.502, 1.316, 7.375], [-3.749, 3.996, 7.374], [-7.502, 3.996, 7.374], [-1.873, 2.656, 7.408], [-5.626, 2.656, 7.408], [-1.876, 3.981, 9.267], [-5.63, 3.981, 9.267], [-1.876, 1.327, 9.267], [-5.63, 1.327, 9.267], [-3.753, 0.0, 9.267], [0.0, 0.0, 9.267], [-3.748, 1.319, 11.152], [-7.504, 1.292, 11.173], [-3.756, 4.003, 11.161], [-7.502, 3.985, 11.146], [-1.873, 2.655, 11.158], [-5.631, 2.644, 11.16], [-1.91, 4.035, 12.976], [-5.586, 3.872, 13.052], [-1.861, 1.396, 13.04], [-5.605, 1.364, 13.052], [-3.768, 0.029, 13.065], [-7.485, -0.045, 13.05], [-3.442, 1.643, 15.044], [-0.842, 3.302, 15.039], [-5.829, 5.179, 15.032], [-3.335, 4.147, 15.079], [-0.774, 0.781, 15.139], [-5.794, 2.554, 15.165], [-4.588, 3.394, 16.936], [-2.093, 5.134, 16.882], [-7.071, 1.596, 16.923], [-2.087, 2.484, 16.92], [-7.106, 4.258, 16.93], [-4.557, 0.72, 16.924], [-3.334, 1.604, 18.806], [-0.832, 3.374, 18.806], [-5.836, 5.143, 18.806], [-3.334, 4.258, 18.806], [-0.832, 0.72, 18.806], [-5.836, 2.489, 18.806], [-4.585, 3.374, 20.888], [-2.083, 5.143, 20.888], [-7.087, 1.604, 20.888], [-2.082, 2.489, 20.888], [-7.087, 4.258, 20.888], [-4.585, 0.72, 20.888]]}, "structure_relaxed_by_DFT": {"cell_angstrom": [[0.0, 5.308, 0.0], [-7.506, 0.0, 0.0], [0.0, 0.0, 26.388]], "elements": ["Si", "Si", "Si", "Si", "Co", "Co", "Si", "Si", "Si", "Si", "Co", "Co", "Si", "Si", "Si", "Si", "Co", "Co", "Si", "Si", "Si", "Si", "Co", "Co", "Si", "Si", "Si", "Si", "Co", "Co", "Cr", "Cr", "Cr", "Cr", "Cr", "Cr", "Cr", "Cr", "Cr", "Cr", "Cr", "Cr", "Cr", "Cr", "Cr", "Cr", "Cr", "Cr", "Cr", "Cr", "Cr", "Cr", "Cr", "Cr"], "positions_angstrom": [[-1.87, 3.995, 5.572], [-5.623, 3.995, 5.572], [-1.87, 1.321, 5.571], [-5.623, 1.321, 5.571], [-3.746, 0.004, 5.5], [-7.499, 0.004, 5.5], [-3.749, 1.316, 7.375], [-7.502, 1.316, 7.375], [-3.749, 3.996, 7.374], [-7.502, 3.996, 7.374], [-1.873, 2.656, 7.408], [-5.626, 2.656, 7.408], [-1.876, 3.981, 9.267], [-5.63, 3.981, 9.267], [-1.876, 1.327, 9.267], [-5.63, 1.327, 9.267], [-3.753, 0.0, 9.267], [0.0, 0.0, 9.267], [-3.761, 1.317, 11.141], [-7.511, 1.292, 11.16], [-3.767, 3.998, 11.147], [-7.508, 3.988, 11.132], [-1.879, 2.653, 11.16], [-5.64, 2.645, 11.145], [-1.936, 4.042, 12.955], [-5.612, 3.9, 13.004], [-1.866, 1.332, 12.987], [-5.629, 1.348, 12.999], [-3.8, 0.031, 13.043], [-7.493, -0.057, 13.051], [-3.38, 1.61, 15.08], [-0.806, 3.367, 15.096], [-5.808, 5.203, 15.098], [-3.291, 4.236, 15.184], [-0.837, 0.75, 15.224], [-5.838, 2.551, 15.209], [-4.584, 3.394, 17.21], [-2.088, 5.152, 17.215], [-7.089, 1.62, 17.213], [-2.089, 2.496, 17.215], [-7.083, 4.283, 17.208], [-4.591, 0.731, 17.205], [-3.339, 1.617, 19.269], [-0.837, 3.386, 19.269], [-5.841, 5.156, 19.269], [-3.339, 4.271, 19.27], [-0.837, 0.733, 19.27], [-5.841, 2.502, 19.27], [-4.59, 3.386, 21.352], [-2.088, 5.156, 21.352], [-7.092, 1.617, 21.352], [-2.088, 2.502, 21.352], [-7.092, 4.271, 21.352], [-4.59, 0.733, 21.352]]}, "notes_on_the_results": {"warnings": ["To fit the cell, the film's area is enlarged by over 5%. The metal's surface energy is that strained film's. The comparison with measurements used unstrained ones, so it doesn't test this one.", "The work to part, the contact angle and any cap on the work of adhesion are the strained film's too. A thick film or a drop would shed the strain, and its values would need a less strained cell.", "By PET-MAD's energies of known phases, these two would react, by 0.20 eV an atom. This is their contact before any new phase has grown."]}, "run_times": ["search of a film's placings with PET-MAD (54 atoms): 54 s on 16 vCPUs (AMD EPYC).", "r²SCAN+rVV10 relaxation of a slab in our DFT code, 9 runs (24 to 54 atoms): 29 to 579 s each on 16 vCPUs (Intel Xeon).", "r²SCAN+rVV10 relaxation of a metal's crystal and slab in our DFT code, 2 runs (16 atoms): 45 to 47 s each on 16 vCPUs (AMD EPYC)."]}